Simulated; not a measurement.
{"formula": "La2MgRh4P3", "space_group": "P-4m2", "property": "electric field gradients and quadrupole couplings", "method": {"name": "r²SCAN", "program": "dft", "known_error": "In our tests on 74 crystals, 83 quadrupole couplings of various elements lay typically 10% from the measured ones, and within 25% four times in five, though small ones can be far off."}, "notes": ["The gradients are for atoms at rest. Vzz is the tensor's principal value of largest size. A coupling is the size of eQVzz/h, for the isotope's tabulated quadrupole moment Q (Stone, IAEA, INDC(NDS)-0833, 2021). A site's number counts its element's sites in the structure's order."], "structure": {"cell": {"a": 4.073, "c": 10.46}, "sites": [["La", "2g", 0, 0.5, 0.2536], ["Mg", "1a", 0, 0, 0], ["Rh", "1c", 0.5, 0.5, 0.5], ["Rh", "1d", 0, 0, 0.5], ["Rh", "2g", 0, 0.5, 0.8523], ["P", "1b", 0.5, 0.5, 0], ["P", "2g", 0, 0.5, 0.6282]], "relaxed_in": "r²SCAN", "starting_structure": "a calculated one from the Alexandria database"}, "values": {"sites": {"La": {"Vzz_1e21_V_per_m2": 5.8, "asymmetry": 0.26, "Vzz_axis": "along c", "isotope": "139La", "quadrupole_coupling_size_MHz": 28.9, "highest_NQR_line_MHz": 6.15}, "Mg": {"Vzz_1e21_V_per_m2": -0.14, "asymmetry": 0.0, "isotope": "25Mg", "quadrupole_coupling_size_MHz": 0.685, "highest_NQR_line_MHz": 0.206}, "Rh1": {"Vzz_1e21_V_per_m2": -4.85, "asymmetry": 0.0}, "Rh2": {"Vzz_1e21_V_per_m2": -2.3, "asymmetry": 0.0}, "Rh3": {"Vzz_1e21_V_per_m2": 15.1, "asymmetry": 0.02}, "P1": {"Vzz_1e21_V_per_m2": 0.4, "asymmetry": 0.0}, "P2": {"Vzz_1e21_V_per_m2": -2.05, "asymmetry": 0.46}}}, "ground_state": {"method": "r²SCAN", "program": "dft", "energy_above_hull_meV_per_atom": 57, "magnetic_order": "none"}, "notes_on_the_results": {"notes": ["At Mg, Rh1, Rh2, Rh3, P1 and P2, a coarser mesh of k-points may change the gradient by up to a quarter, or by 0.04 × 10²¹ V/m² where it is small."]}, "run_times": {"this_property": ["r²SCAN single point with electric field gradients (10 atoms, 2,250 k-points): 25 s on 16 vCPUs (AMD EPYC).", "r²SCAN single point with electric field gradients (10 atoms, 1,024 k-points): 39 s on 4 vCPUs (AMD EPYC).", "Together these used 9.3 vCPU-minutes."]}}